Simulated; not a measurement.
{"formula": "C18H13Br3N2O", "space_group": "P-1", "property": "relaxed structure and formation energy", "method": {"name": "r²SCAN+rVV10", "program": "dft", "known_error": "On molecular and organic crystals with hydrogen in our tests, none with a Hubbard U, it put 14 formation energies 0.1 eV per atom below their measured enthalpies, and made volumes 5% too small, on average. Its competing phases and elements may have used any of our builds. Put on one zero, their energies agreed within 0.13 meV per atom in nine of ten, but about one magnetic run in fifty ended in another state."}, "notes": ["The hull is built from a list of measured and predicted phases of these elements, in the same method. Most of those were relaxed by a learned potential and then loosely by DFT, which in a few left the potential's cell as it was.", "The formation energy leaves out zero-point energy, which matters with so much hydrogen.", "The cohesive energy is relative to free atoms, and not to free molecules.", "An organic compound can lie far above the hull and still keep, since its bonds change only over high barriers.", "The groups are judged by their atoms' distances, and leave out bonds to metals.", "A label such as C1 counts that element's sites, in the structure's order.", "The formation energy is relative to graphite, H₂ molecules, O₂ molecules, N₂ molecules and solid Br₂.", "Our list of phases has no other structure of this formula, so none was compared.", "In a crystal of molecules, the gap in r²SCAN+rVV10 was typically 35 to 45% narrower than by G₀W₀ in our tests."], "values": {"formation_energy_eV_per_atom": -0.017, "energy_above_hull_meV_per_atom": 307, "cohesive_energy_eV_per_atom": 5.04, "band_gap_eV": 2.51, "gap_is_direct": false, "least_direct_gap_eV": 2.57, "density_g_per_cm3": 2.02, "volume_Å3_per_atom": 11.38, "magnetic_order": "none", "covalent_groups_of_non_metals_per_formula_unit": {"C18H13Br3N2O": 1}, "dimensions_of_bonding": 0, "is_polar": false, "nearest_neighbours_Å": {"C–H": 1.08, "C–O": 1.22, "C–N": 1.27, "C–C": 1.33, "C–Br": 1.95}, "neighbours": {"C1": "1 H at 1.08 Å and 2 C at 1.33 and 1.51 Å (C–C–C 124°)", "C2, C9 and C12": "1 H at 1.09 Å, 2 C at 1.48 to 1.53 Å (C–C–C 111 to 115°) and 1 Br at 1.95 to 2.02 Å", "C3, C5, C6, C8, C13, C15, C17 and C18": "1 H at 1.08 to 1.09 Å and 2 C at 1.33 to 1.48 Å (C–C–C 120 to 123°)", "C4": "2 C at 1.38 and 1.42 Å and 1 N at 1.41 Å", "C7 and C11": "3 C at 1.41 to 1.43 Å", "C10": "2 N at 1.46 and 1.48 Å and 2 C at 1.51 and 1.53 Å", "C14": "1 O at 1.22 Å, 1 N at 1.38 Å and 1 C at 1.49 Å", "C16": "1 H at 1.08 Å, 1 N at 1.27 Å and 1 C at 1.49 Å (N–C–C 114°)", "H1, H2, H3, H4, H5, H6, H7, H8, H9, H10, H11, H12 and H13": "1 C at 1.08 to 1.09 Å", "O": "1 C at 1.22 Å", "N1": "3 C (1 at 1.38, 1 at 1.41 and 1 at 1.48 Å)", "N2": "2 C at 1.27 and 1.46 Å (108° apart)", "Br1, Br2 and Br3": "1 C at 1.95 to 2.02 Å"}, "lowest_mixture_of_other_formulas": [{"formula": "C", "share_of_atoms": 0.473}, {"formula": "NH4Br", "space_group": "P-43m", "share_of_atoms": 0.324, "formation_energy_eV_per_atom": -0.6, "structure_is_from": "the Materials Project"}, {"formula": "(H3O)Br", "space_group": "R3m", "share_of_atoms": 0.135, "formation_energy_eV_per_atom": -0.827, "structure_is_from": "the Materials Project"}, {"formula": "CH4", "space_group": "I-43m", "share_of_atoms": 0.068, "formation_energy_eV_per_atom": -0.258, "structure_is_from": "the Materials Project"}], "energy_above_that_mixture_meV_per_atom": 307}, "structure": {"cell": {"a": 8.115, "b": 10.159, "c": 10.713, "alpha": 74.7, "beta": 87.7, "gamma": 81.39}, "sites": [["C", "2i", 0.0114, 0.2853, 0.2119], ["C", "2i", 0.0218, 0.791, 0.5511], ["C", "2i", 0.0512, 0.845, 0.1291], ["C", "2i", 0.0743, 0.6012, 0.1457], ["C", "2i", 0.0746, 0.7735, 0.6854], ["C", "2i", 0.089, 0.3994, 0.8137], ["C", "2i", 0.1186, 0.1509, 0.8343], ["C", "2i", 0.1461, 0.7246, 0.1195], ["C", "2i", 0.158, 0.2256, 0.4623], ["C", "2i", 0.173, 0.3404, 0.2189], ["C", "2i", 0.1883, 0.2767, 0.8023], ["C", "2i", 0.2055, 0.3453, 0.3575], ["C", "2i", 0.2215, 0.0275, 0.8282], ["C", "2i", 0.2906, 0.474, 0.0356], ["C", "2i", 0.3571, 0.2747, 0.7627], ["C", "2i", 0.3641, 0.3257, 0.0676], ["C", "2i", 0.3855, 0.0281, 0.791], ["C", "2i", 0.4533, 0.1529, 0.7574], ["H", "2i", 0.0322, 0.7031, 0.8854], ["H", "2i", 0.0527, 0.885, 0.4848], ["H", "2i", 0.1067, 0.9393, 0.1091], ["H", "2i", 0.1274, 0.4373, 0.3728], ["H", "2i", 0.1451, 0.493, 0.7926], ["H", "2i", 0.1681, 0.9322, 0.8541], ["H", "2i", 0.1838, 0.2371, 0.5575], ["H", "2i", 0.1917, 0.8077, 0.698], ["H", "2i", 0.2761, 0.7224, 0.0924], ["H", "2i", 0.4089, 0.3709, 0.7368], ["H", "2i", 0.4177, 0.8476, 0.2737], ["H", "2i", 0.4641, 0.9338, 0.7853], ["H", "2i", 0.4606, 0.2839, 0.0102], ["O", "2i", 0.3228, 0.5685, 0.9454], ["N", "2i", 0.1726, 0.4794, 0.1306], ["N", "2i", 0.3027, 0.2522, 0.1686], ["Br", "2i", 0.1705, 0.6471, 0.4829], ["Br", "2i", 0.2934, 0.0485, 0.4581], ["Br", "2i", 0.4326, 0.3767, 0.3803]], "relaxed_in": "r²SCAN+rVV10", "before_relaxation": {"source": "a measured one from the Crystallography Open Database", "space_group": "P-1", "cell": {"a": 8.139, "b": 10.353, "c": 11.111, "alpha": 74.38, "beta": 86.92, "gamma": 81.25}, "sites": [["C", "2i", 0.0082, 0.2877, 0.2196], ["C", "2i", 0.0235, 0.786, 0.551], ["C", "2i", 0.0539, 0.8379, 0.1331], ["C", "2i", 0.0712, 0.6001, 0.1493], ["C", "2i", 0.076, 0.769, 0.6807], ["C", "2i", 0.0913, 0.3959, 0.8136], ["C", "2i", 0.115, 0.1542, 0.8316], ["C", "2i", 0.1458, 0.7194, 0.1242], ["C", "2i", 0.1568, 0.2303, 0.4579], ["C", "2i", 0.1692, 0.3425, 0.2225], ["C", "2i", 0.1879, 0.2755, 0.8015], ["C", "2i", 0.2025, 0.3481, 0.3553], ["C", "2i", 0.2141, 0.0318, 0.8238], ["C", "2i", 0.2846, 0.471, 0.0411], ["C", "2i", 0.3563, 0.2683, 0.7649], ["C", "2i", 0.3581, 0.3256, 0.075], ["C", "2i", 0.3756, 0.031, 0.788], ["C", "2i", 0.4491, 0.1488, 0.7586], ["H", "2i", 0.0344, 0.7056, 0.8582], ["H", "2i", 0.041, 0.8763, 0.5004], ["H", "2i", 0.1044, 0.9159, 0.1153], ["H", "2i", 0.1303, 0.4283, 0.3678], ["H", "2i", 0.1395, 0.475, 0.7959], ["H", "2i", 0.168, 0.9517, 0.8434], ["H", "2i", 0.1723, 0.2483, 0.5384], ["H", "2i", 0.1738, 0.8001, 0.6922], ["H", "2i", 0.2577, 0.7169, 0.1015], ["H", "2i", 0.4057, 0.3469, 0.7444], ["H", "2i", 0.4393, 0.854, 0.2651], ["H", "2i", 0.4389, 0.9499, 0.783], ["H", "2i", 0.4407, 0.2897, 0.0271], ["O", "2i", 0.3161, 0.5631, 0.9528], ["N", "2i", 0.1686, 0.4785, 0.1347], ["N", "2i", 0.2994, 0.2548, 0.174], ["Br", "2i", 0.1687, 0.6475, 0.4846], ["Br", "2i", 0.291, 0.0574, 0.4554], ["Br", "2i", 0.4284, 0.3791, 0.373]]}}, "measured": ["Measured at an unlisted temperature: a = 8.139 Å, b = 10.353 Å, c = 11.111 Å, α = 74.38°, β = 86.92° and γ = 81.25° (Li et al., Organic letters, 2013; COD 1512169). The relaxed volume is 5.5% smaller. In the measured cell, the relaxed fractional coordinates put every atom but H within 0.11 Å of its measured place, and every H within 0.30 Å. A measured place of H is often rough, above all where it was found with X-rays, which hardly see H and put it too near the atom that it is bonded to."], "notes_on_the_results": {"notes": ["DFT reaches this structure both by itself and after a learned potential has taken the relaxation's first steps. No distortion of lower symmetry was looked for, except any that an order of spins or orbitals brings, so the crystal may be unstable against one.", "Its volume ends 5% smaller than in the measured structure from which it began. The calculation leaves out thermal and zero-point expansion.", "The strongest bonds, judged by their lengths, form separate C₁₈H₁₃ON₂Br₃ groups, and the shortest contact between those is H–H at 2.33 Å. Between atoms other than H it is C–O at 2.89 Å.", "No moments survive from a start with parallel spins.", "The band gap is indirect, from Γ to the zone-boundary point k = (0.5, 0, 0.5). The least direct gap lies at a point near k = (0.42, 0.07, 0.29). Here k is in the reciprocal axes of the conventional cell."]}, "run_times": {"relaxation_and_ground_state": ["The learned potential PET-MAD, first guess at the structure, which DFT may not use (74 atoms): 68 s on 4 vCPUs (AMD EPYC).", "r²SCAN+rVV10 single point, 2 runs (74 atoms, 12 k-points, spin-polarised): 25 to 26 s each on 16 vCPUs (Intel Xeon).", "r²SCAN+rVV10 relaxation, 4 runs (74 atoms): from 21 s (54 k-points, 2 steps) to 54 s (12 k-points, 14 steps) on 16 vCPUs, summing to 2.6 min.", "r²SCAN+rVV10 single point with band energies, 3 runs (74 atoms, 12 k-points): from 8 s (bands at 15 k-points) to 53 s (bands at 69 k-points) on 16 vCPUs, summing to 81 s.", "Together these used 81 vCPU-minutes."]}}